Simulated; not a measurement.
{"formula": "Rh2VTe6", "space_group": "C2/m", "property": "altermagnetism and spin splitting", "method": {"name": "r²SCAN+rVV10", "program": "dft", "known_error": "Its classing of a given order agreed with a second analysis for all 137 antiferromagnets in our tests, so it is as sure as the calculated order and structure."}, "notes": ["The values leave out spin–orbit coupling.", "The remaining notes are on the crystal's structure and ground state.", "r²SCAN+rVV10 can give a metal moments that are too large, or that the real one lacks, and can choose the wrong order."], "caution": "The crystal's structure or ground state is in some doubt; see the notes after the results.", "values": {"is_altermagnet": false, "largest_spin_moment_within_a_sphere_μB": 1.5}, "structure": {"cell": {"a": 13.162, "b": 3.775, "c": 10.588, "beta": 118.28}, "sites": [["Rh", "4i", 0.3452, 0, 0.6838], ["V", "2a", 0, 0, 0], ["Te", "4i", 0.0038, 0, 0.7472], ["Te", "4i", 0.315, 0, 0.4175], ["Te", "4i", 0.3324, 0, 0.9246]], "relaxed_in": "r²SCAN+rVV10", "starting_structure": "a calculated one from the Alexandria database"}, "ground_state": {"method": "r²SCAN+rVV10", "program": "dft", "energy_above_hull_meV_per_atom": 94, "magnetic_order": "antiferromagnetic"}, "notes_on_the_results": {"notes": ["In the calculated order, spins are opposed in all of the V–V pairs at 3.77 Å. The real crystal's pattern can be another.", "It isn't an altermagnet, since a translation takes one spin's atoms to the other's, which makes the two spins' bands the same at every k-point. None of the orders that were searched is one.", "The remaining notes are on the crystal's structure and ground state.", "In its magnetic order, a distortion strains the crystal by up to 1.8% and shifts atoms by up to 0.08 Å, which is averaged out in the structure that is given."]}}